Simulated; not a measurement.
{"formula": "K3AmF8", "space_group": "I4/mmm", "property": "Bader charges", "method": {"name": "r²SCAN, with Bader's analysis of the density", "program": "our DFT code", "known_error": "In our tests on over 100 crystals, our DFT code's and VASP's mean charges of an element differed by 0.01 e in the median, and by about 0.3 e at most, in perchlorates, where our DFT code's match a calculation with all the electrons."}, "notes": ["A Bader charge is not an oxidation state: in a salt it's usually smaller, and in an alloy it also counts how the atoms share the space.", "Our own script averages the atoms' charges, and gives any maximum of the density on a bond between two like atoms of a non-metal or metalloid to those atoms.", "The values leave out spin–orbit coupling.", "The remaining notes are on the crystal's structure and ground state.", "Nearly all the compounds of Am from which the hull is built are copies of like elements' compounds, so a missing competing phase is likelier than usual.", "A partly filled 5f shell has several states in r²SCAN, and a calculation can end in one that is up to 0.1 eV per atom above the lowest, with another gap and another ranking of the magnetic orders. In our tests against measurement, r²SCAN bound trivalent americium too weakly, by about 0.8 eV for each Am atom, and tetravalent by 0.4. So it can make americium divalent where it really isn't.", "r²SCAN puts the filled 5f levels of americium too high and the empty ones too low, so the real gap may be much wider than r²SCAN's, as it was by 1.5 to 2 eV in our tests of three dioxides.", "r²SCAN can choose the wrong magnetic order, or give one to a crystal that really has none."], "caution": "The crystal's structure or ground state is in some doubt; see the notes after the results.", "structure": {"cell": {"a": 5.861, "c": 11.793}, "sites": [["K", "2a", 0, 0, 0], ["K", "4d", 0, 0.5, 0.25], ["Am", "2b", 0, 0, 0.5], ["F", "16m", 0.213, 0.213, 0.3912]], "relaxed_in": "r²SCAN", "starting_structure": "a guess, made by putting other elements into another crystal's structure, with its cell estimated from like compounds, by learned potentials and a fit to DFT's volumes"}, "values": {"mean_charges_e": {"K": 0.91, "Am": 2.87, "F": -0.7}, "mean_basin_volumes_Å3": {"K": 18.7, "Am": 13.8, "F": 15.4}}, "ground_state": {"method": "r²SCAN", "program": "our DFT code", "energy_above_hull_meV_per_atom": 0, "magnetic_order": "ferromagnetic", "kind_of_order_is_decided_in_this_method": false}, "notes_on_the_results": {"notes": ["The basins leave out 5% of the cell, where the density is under 0.001 electrons per bohr³.", "The remaining notes are on the crystal's structure and ground state.", "The ground state's moments on americium are the spins alone, without the orbital moments that spin–orbit coupling brings. The real moments on americium, and their order, may be quite different, or they may vanish.", "The magnetic order is undecided, since the lowest states are too close to rank with confidence.", "The gap depends on the order: in r²SCAN and on the same k-points, another state, with opposed spins and no net moment, has a gap that is 0.05 eV wider."]}, "run_times": {"this_property": ["Our DFT code, r²SCAN single point with Bader charges (12 atoms, 256 k-points, spin-polarised): 75 s on 4 vCPUs (Intel Xeon)."]}}